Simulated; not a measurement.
{"formula": "V3CP", "space_group": "Cmcm", "property": "orbital make-up of the electronic states", "method": {"name": "r²SCAN, with Löwdin's projections of the states", "program": "our DFT code", "known_error": "In our tests on 61 crystals, our DFT code and VASP agreed within 0.05 eV on a centre and 1 point on a share nine times in ten, but another choice of orbitals often changes a share by 10 to 60% of itself, and typically moves a centre by 0.1 eV, or by 0.3 for an early metal's d and 0.7 for a metal's p."}, "notes": ["Our DFT code projects the states on free atoms' orbitals, made orthogonal by Löwdin's method, and our own script averages over energy, so counts and shares are approximate.", "A shell's centre is the mean energy of the middle 80% of its filled states, over all its element's atoms, and its marks are the means around their 10% and 90% points. Its count includes its share of the bonds, so a formally empty shell has one too.", "Energies are from the Fermi level, and states are counted down to −17 eV. A shell may have gaps between its marks, so its centre is a mean and needn't be a level. Weight in a distant band can pull a mark far out, and the centre too.", "Densities of states are of both spins, and are converged to about 5%, except beside narrow peaks and in dips. Those at the Fermi level are averaged over about 0.1 eV, so beside a steep edge they take in its tail.", "The rest of the states lies in shells that aren't named, such as most elements' outer s, or in no orbital, as between the atoms. Most metals' empty p shells aren't projected on, so their neighbours' counts and shares take in part of that weight."], "values": {"filled_shells": {"V 3d": {"electrons_per_atom": 4.0, "centre_eV": -2.71, "lower_mark_eV": -6.7, "upper_mark_eV": -0.5}, "C 2p": {"electrons_per_atom": 3.3, "centre_eV": -4.61, "lower_mark_eV": -6.4, "upper_mark_eV": -3.0}, "P 3p": {"electrons_per_atom": 3.7, "centre_eV": -5.22, "lower_mark_eV": -7.0, "upper_mark_eV": -3.1}}, "states_at_the_fermi_level_per_eV_per_atom": 0.69, "mean_states_per_eV_per_atom_in_ranges_from_the_fermi_level": {"−1.5 to 0 eV": 0.5, "−0.3 to 0 eV": 0.64, "0 to 0.3 eV": 0.74, "0 to 1.5 eV": 1.07}, "shares_at_the_fermi_level_percent": {"V 3d": 91, "C 2p": 3, "P 3p": 2, "the rest": 4}, "states_at_the_fermi_level_per_eV_per_atom_of_its_element": {"V 3d": 1.05, "C 2p": 0.09, "P 3p": 0.075}}, "structure": {"cell": {"a": 3.108, "b": 9.622, "c": 7.48}, "sites": [["V", "4c", 0, 0.0639, 0.25], ["V", "8f", 0, 0.3648, 0.0551], ["C", "4a", 0, 0, 0], ["P", "4c", 0, 0.746, 0.25]], "relaxed_in": "r²SCAN", "starting_structure": "a calculated one from the Materials Project"}, "ground_state": {"method": "r²SCAN", "program": "our DFT code", "energy_above_hull_meV_per_atom": 11, "magnetic_order": "none"}, "notes_on_the_results": {"notes": ["Within 1.5 eV of the Fermi level the density of states, per eV and atom and averaged over about 0.1 eV, is highest (1.51) at +1.20 eV. Within 1.5 eV of the Fermi level it is lowest (0.33) at −0.90 eV."]}, "run_times": {"this_property": ["Our DFT code, r²SCAN single point with density of states (10 atoms, 720 k-points, 4,356-point k-mesh for the density of states): 22 s on 16 vCPUs (AMD EPYC)."]}}